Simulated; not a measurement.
{"formula": "Sr3Ir2Ge2", "space_group": "Pbcm", "property": "Mössbauer parameters", "of": {"nucleus": "193Ir"}, "method": {"name": "r²SCAN", "program": "dft", "known_error": "These runs use's own PAW data, which differ from the ground state's."}, "notes": ["Spin–orbit coupling is left out, which can move the gradients at and beside Ir. In our tests it moved some heavy elements' by next to nothing, and Bi's in Bi₂Se₃ by over half.", "Where the asymmetry is near 1, the signs and Vzz's axis say little."], "structure": {"cell": {"a": 6.083, "b": 8.081, "c": 13.763}, "sites": [["Sr", "4d", 0.1362, 0.227, 0.25], ["Sr", "8e", 0.3642, 0.61, 0.5992], ["Ir", "8e", 0.1326, 0.5242, 0.09], ["Ge", "4c", 0.0875, 0.25, 0], ["Ge", "4d", 0.3287, 0.5772, 0.25]], "relaxed_in": "r²SCAN", "starting_structure": "a calculated one from the Alexandria database"}, "values": {"sites": {"Ir": {"isomer_shift_mm_per_s": 0.56, "quadrupole_splitting_mm_per_s": 5.4, "Vzz_1e21_V_per_m2": 30.7, "asymmetry": 0.95, "Vzz_axis": "at 88° to its shortest bond (to Ge)"}}}, "ground_state": {"method": "r²SCAN", "program": "dft", "energy_above_hull_meV_per_atom": 0, "magnetic_order": "none"}, "notes_on_the_results": {"notes": ["The parameters are for atoms at rest. Velocities are for the γ ray of 73 keV. The splitting has the sign of eQVzz, for the ground level's tabulated quadrupole moment Q of +751 mb (Stone, IAEA, INDC(NDS)-0833, 2021).", "By Löwdin's projections in the DFT code, Ir's d orbitals hold 8.19 electrons, and dxy + dx²−y² − (dxz + dyz)/2 − dz² is −0.32, with z along the axis of Vzz. These counts move charge from anions to cations, so they compare only between sites with like neighbours, and to about 0.03 electron. A positive imbalance makes Vzz more positive, but uneven p orbitals, which aren't counted, often outweigh it.", "The isomer shift is against Ir metal, from the density at the nucleus by a straight line that is fitted to the measured shifts of 7 sites. So few sites make the known error itself unsure, and five of them are complex ions, which we calculated in salts of our own choice."]}, "run_times": {"this_property": ["r²SCAN single point with electric field gradients (28 atoms, 150 k-points): 2.3 min on 4 vCPUs (Intel Xeon).", "r²SCAN single point with electric field gradients on a coarser k-mesh as a check (28 atoms, 105 k-points): 2.1 min on 4 vCPUs (Intel Xeon).", "r²SCAN single point (28 atoms, 140 k-points): 25 s on 16 vCPUs (AMD EPYC).", "Together these used 24 vCPU-minutes."]}}